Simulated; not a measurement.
{"formula": "YCmCl6", "space_group": "C2", "property": "one free layer's structure and bands, and the energy to peel it off the crystal", "method": {"name": "r²SCAN+rVV10, with HSE06 for the gap that is marked so", "program": "dft", "known_error": "Layers with moments or a Hubbard U are all but untested against measurement, and in our tests of r²SCAN+rVV10 on others its exfoliation energies lay within the wide scatter of measurements for three crystals and 35% under the one measurement for a fourth, the gaps of 11 monolayers were on average a fifth narrower than tunnelling spectra give on a substrate (which itself narrows them), and the ionisation energies of three dichalcogenides were within 0.15 eV of the usual values on a substrate, so that with the narrow gaps their affinities came out 0.4 to 0.6 eV too large, while wide-gap BN's ionisation energy was 1.5 eV too small. Those tests were all without HSE06."}, "notes": ["The layer's other figures leave out spin–orbit coupling.", "The free layer keeps the order of spins that it has within the crystal, and no other was tried.", "The shortest contact between the crystal's layers is Cl–Cl.", "The layer was relaxed with about 14 Å of vacuum between its images, keeping its symmetry, and wasn't tested for distortions or unstable vibrations. Its cell is converged to about 0.3% by its stress, with any steps made between relaxations in fixed cells.", "The space group and the ground state are the bulk crystal's, as are the sizes of the errors in the later notes, though their warnings about the method hold for the layer too.", "The remaining notes are on the crystal's structure and ground state.", "Nearly all the compounds of Cm from which the hull is built are copies of like elements' compounds, so a missing competing phase is likelier than usual.", "The gap of a halide in r²SCAN+rVV10 is typically 25 to 35% too narrow, by our tests.", "With spin–orbit coupling a gap in r²SCAN+rVV10 is usually too narrow, so it needn't be nearer the real one than the gap without.", "r²SCAN+rVV10 can choose the wrong magnetic order, or give one to a crystal that really has none."], "caution": "Some of these results are doubtful; see the notes after them.", "structure": {"free_layer": {"layer_group_in_its_standard_setting": "p312", "cell": {"a": 6.97, "b": 6.97, "gamma": 120.0}, "columns": ["element", "x", "y", "height_Å", "moment_within_its_sphere_μB"], "atoms": [["Y", 0.3333, 0.6667, 0.0, 0.0], ["Cm", 0.0, 0.0, 0.0, 6.68], ["Cl", 0.0355, 0.6946, -1.495, 0.0], ["Cl", 0.3054, 0.3409, -1.495, 0.0], ["Cl", 0.6591, 0.9645, -1.495, 0.0], ["Cl", 0.0355, 0.3409, 1.495, 0.0], ["Cl", 0.3054, 0.9645, 1.495, 0.0], ["Cl", 0.6591, 0.6946, 1.495, 0.0]], "relaxed_in": "r²SCAN+rVV10"}, "bulk_crystal": {"cell": {"a": 6.979, "b": 12.029, "c": 6.32, "beta": 111.48}, "sites": [["Y", "2a", 0, 0, 0], ["Cm", "2a", 0, 0.3326, 0], ["Cl", "4c", 0.2198, 0.1625, 0.2566], ["Cl", "4c", 0.2347, 0.9906, 0.7542], ["Cl", "4c", 0.2449, 0.3465, 0.7515]], "relaxed_in": "r²SCAN+rVV10", "starting_structure": "a guess, made by putting other elements into another crystal's structure, with its cell estimated from like compounds, by learned potentials and a fit to DFT's volumes"}}, "values": {"exfoliation_energy_meV_per_Å2": 9.3, "exfoliation_energy_meV_per_atom": 49, "layer_band_gap_eV": 4.14, "layer_gap_is_direct": false, "layer_least_direct_gap_within_one_spin_eV": 4.76, "layer_valence_top_at": "K", "layer_conduction_bottom_at": "M", "layer_band_gap_hse06_eV": 6.11, "layer_band_gap_with_spin_orbit_eV": 3.6, "layer_ionisation_energy_eV": 8.15, "layer_electron_affinity_eV": 4.01, "layer_magnetic_order": "ferromagnetic", "layer_net_moment_μB_per_formula_unit": 7.0, "layer_thickness_between_outermost_nuclei_Å": 2.99, "layer_strain_when_freed_percent": {"least": 0.0, "greatest": 0.3}, "layer_spacing_in_the_crystal_Å": 5.88, "shortest_contact_between_layers_Å": 3.65}, "ground_state": {"method": "r²SCAN+rVV10", "program": "dft", "energy_above_hull_meV_per_atom": 68, "magnetic_order": "ferromagnetic", "kind_of_order_is_decided_in_this_method": false}, "notes_on_the_results": {"notes": ["The edges of the layer's gap belong to opposite spins.", "Where the edges lie is less sure than the gap, since other valleys may come close.", "In HSE06, by the DFT code, at the same positions and without spin–orbit coupling, the layer's gap is 6.11 eV. The crystal's gap in HSE06 is 5.60 eV.", "In the DFT code's r²SCAN+rVV10, the layer's gap is 3.60 eV with spin–orbit coupling and 4.14 eV without. The run with the coupling was started with the spins along the layer's normal.", "The layer keeps about the crystal's gap, which suggests that its f electrons fill the same orbitals. If they don't, the exfoliation energy may be far off.", "The remaining notes are on the crystal's structure and ground state.", "The magnetic order is undecided, since the lowest states are too close to rank with confidence.", "The gap depends on the order: in r²SCAN+rVV10 and on the same k-points, another state, with opposed spins and no net moment, has a gap that is 0.09 eV wider."]}, "run_times": {"this_property": ["r²SCAN+rVV10 single point, 6 runs (8 atoms, spin-polarised): from 96 s to 2.3 min (both of those: 80 k-points) on 4 vCPUs (Intel Xeon), summing to 11 min.", "r²SCAN+rVV10 single point, 5 runs (8 atoms, 80 k-points, spin-polarised): 27 to 71 s each on 16 vCPUs, summing to 3.7 min.", "r²SCAN+rVV10 relaxation in a fixed cell, 4 runs (8 atoms, 16 k-points, spin-polarised, cell with vacuum): from 47 s (4 steps) to 85 s (5 steps) on 16 vCPUs (Intel Xeon), summing to 4.8 min.", "r²SCAN+rVV10 single point with band energies, 4 runs (8 atoms, 16 k-points, spin-polarised, cell with vacuum): from 30 s to 92 s (both of those: bands at 34 k-points) on 16 vCPUs, summing to 3.9 min.", "r²SCAN+rVV10 single point with band energies (8 atoms, 12 k-points, bands at 11 k-points, spin-polarised, cell with vacuum): 3.1 min on 4 vCPUs (Intel Xeon).", "HSE06 single point with band energies, 2 runs (8 atoms, spin-polarised): 2.2 min (3×3×3 k-mesh, bands at 5 k-points) and 2.3 min (12 k-points, bands at 3 k-points, cell with vacuum) on 16 vCPUs.", "r²SCAN+rVV10+SOC single point with band energies, 2 runs (8 atoms, 12 k-points, cell with vacuum): 97 s (bands at 11 k-points) and 3.7 min (with a search for the band edges over many further k-points) on 16 vCPUs (Intel Xeon).", "Together these used 6.9 vCPU-hours."]}}